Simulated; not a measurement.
{"material": "amorphous SiO₂/largely crystalline HfO₂ with an oxide layer of 75% Lu and 25% Pm", "family": "dipole layers between amorphous silica and largely crystalline hafnia", "design": {"dopant": "Pm", "codopant": "Lu", "share": 75}, "added_cations_1e14_per_cm2": {"Lu": 5.44, "Pm": 1.81}, "method": "Learned potentials made this structure. NEP89 quenched the two films, and PET-MAD relaxed them, and then, with every mass set to 25 u, melted the middle of the stack at 5000 K, held it at 3200 K for 4.5 ps, cooled it to 1400 K in 9 ps and then to 100 K, and relaxed it. r²SCAN in our DFT code at 500 eV (PAW, Γ point, dipole correction) then relaxed it for up to 12 steps, towards 0.12 eV/Å. Atoms tagged 0 stayed where the potentials put them, and those tagged 2 moved as one body. The undoped stacks' and crystalline oxides' values were calculated beforehand in our DFT code, with the same PAW files. A threshold shift is the vacuum step of a blank, which is the same stack with a layer of HfO₂, less this stack's. The learned potential is poor for open 4f shells, so it melted La in place of Pm, and only the DFT relaxation tells the two apart. There Pm is trivalent, with its 4f electrons held in the core, so their levels are left out of the gap.", "check_against_measurements": "This method missed its check: for six elements, differences between mean shifts were 0.32 V off, where 0.25 was allowed and predicting no change gives 0.44. That supports a large change's direction, and not its size. The other quantities are unchecked. No measured shift was compared for Lu. No measured shift was compared for Pm.", "limits": "There is no silicon channel, gate metal or fixed charge, and the layer was put at the interface by hand. The potentials have no explicit long-range electrostatics. PET-MAD's energies favour large dipoles more than r²SCAN's do, so it probably exaggerates differences between layers. The slab's free faces can set its gap. The melt's height is fixed by an assumed volume for each oxide, which the added thickness mostly repeats.", "note": "This is one small glass. Its step scatters from glass to glass by 0.6 to 1.2 V, depending on the layer, so only the mean of many is a prediction. A state's shares are as our DFT code divides it among the atoms, and another division would give other shares.", "caution": "Some of these results are doubtful; see the notes after them.", "zero_of_the_shifts": "The blank only adds HfO₂ to HfO₂, which should shift nothing, yet its vacuum step lies 0.26 ± 0.05 V from that of the stack with no layer, for an unknown cause. So the zero of these shifts is unsure by about that much, and those from the blank were mostly more negative than the measured ones.", "threshold_shift_of_all_cells_V": {"mean": -0.288, "standard_error": 0.068, "cells": 128, "mean_from_the_stack_with_no_layer": -0.024}, "r2SCAN": {"vacuum_step_hafnia_less_silica_eV": -0.487, "slab_gap_eV": 4.23, "highest_filled_state_shares": {"O": 0.88, "Si": 0.0, "Hf": 0.01, "Lu": 0.1, "Pm": 0.01}, "lowest_empty_state_shares": {"O": 0.62, "Si": 0.33, "Hf": 0.01, "Lu": 0.01, "Pm": 0.03}, "threshold_shift_V": -0.28, "largest_force_left_eV_per_angstrom": 0.2, "dopants": {"Lu": {"effective_coordination_number": 5.16, "oxygen_bond_angstrom": 2.205, "share_of_its_oxygens_on_Si": 0.32, "share_of_its_oxygens_on_Hf": 0.68}, "Pm": {"effective_coordination_number": 4.92, "oxygen_bond_angstrom": 2.325, "share_of_its_oxygens_on_Si": 0.4, "share_of_its_oxygens_on_Hf": 0.6}}, "Si_O_Si_bridges": 43, "oxygens_on_one_Si": 11, "O_O_bonds": 0}, "structure_from_the_learned_potentials": {"cell_angstrom": [10.5, 10.5, 29.0], "elements": "O Si Si O O Si Si O O Si O O O O O O Si Si O O O O O Si O O O O O Si O O Si Si Si O O O O O Si O Si O O Si O Si O O O O O O Si Si Si O Si O Si O O O O O Si Si Si O O O O O Hf O O O O O Hf O Hf O Hf O O O O Hf O O O O O Hf O Hf Hf O Hf O O Hf Hf O O O O Hf O O Hf O O Hf Hf O Hf Hf O Hf Hf O O O Hf O O O O Hf O Hf O O Hf Hf O O O O O O O O Lu O O Lu Lu Pm O Lu O O O O Lu O Lu Pm O O", "tags": "10001001011011011111001100001111101001110010110010011001110010110010011122221221212122121122222112222121121211221221121211111121211221122211111111111111111111111111", "positions_angstrom": [[4.346, 0.616, 10.996], [0.858, 0.258, 6.433], [0.683, 7.931, 6.085], [0.767, 7.976, 7.715], [5.405, 5.522, 11.547], [5.648, 7.048, 6.34], [1.409, 3.101, 6.498], [10.29, 2.166, 12.832], [6.904, 7.275, 5.288], [4.001, 1.418, 12.417], [7.077, 9.16, 14.034], [8.52, 2.298, 7.961], [4.708, 2.855, 12.367], [8.825, 9.444, 11.843], [2.857, 6.079, 7.805], [3.876, 7.47, 12.388], [9.384, 3.345, 13.507], [4.763, 1.297, 15.221], [9.84, 6.118, 11.244], [10.004, 9.361, 9.556], [10.346, 3.455, 6.24], [1.143, 9.414, 5.551], [8.634, 6.686, 13.618], [7.303, 9.222, 12.426], [4.306, 6.373, 5.684], [8.108, 4.556, 6.739], [7.948, 8.412, 7.372], [8.141, 2.042, 5.488], [6.614, 0.086, 11.873], [7.942, 2.517, 9.457], [0.043, 4.742, 9.039], [2.042, 8.188, 9.637], [5.079, 7.076, 11.357], [8.178, 8.204, 5.751], [5.895, 0.424, 10.476], [1.36, 10.481, 7.956], [1.685, 6.778, 5.557], [1.296, 3.066, 10.741], [6.178, 9.778, 9.324], [0.852, 6.882, 13.413], [8.206, 0.493, 6.041], [6.148, 6.028, 7.488], [9.564, 10.401, 10.727], [6.993, 0.261, 7.136], [1.668, 7.41, 17.766], [9.951, 6.208, 12.912], [1.627, 2.932, 8.085], [8.802, 3.104, 6.564], [8.682, 3.718, 10.478], [5.395, 8.51, 7.069], [6.852, 3.969, 8.99], [8.754, 1.164, 10.166], [4.355, 7.121, 9.853], [9.749, 0.4, 6.555], [2.838, 5.842, 6.211], [1.404, 3.957, 9.382], [9.336, 5.19, 10.025], [6.376, 8.03, 11.718], [6.639, 9.308, 7.804], [1.596, 1.596, 5.865], [0.989, 1.835, 11.818], [2.412, 4.269, 5.925], [5.54, 6.341, 14.378], [6.452, 1.923, 10.059], [9.667, 7.594, 5.562], [8.064, 9.692, 5.046], [2.873, 6.795, 9.267], [0.899, 9.18, 8.806], [7.376, 5.182, 8.056], [8.342, 6.034, 9.06], [0.55, 0.43, 11.163], [2.344, 5.275, 9.956], [4.606, 6.532, 22.142], [4.276, 8.281, 23.953], [3.127, 10.032, 23.527], [7.084, 4.782, 23.907], [8.682, 0.861, 16.726], [9.529, 8.285, 23.95], [7.127, 10.035, 21.948], [10.115, 6.184, 16.721], [0.463, 1.282, 22.421], [8.291, 3.225, 17.921], [5.72, 4.781, 22.429], [9.226, 6.896, 19.152], [3.13, 3.032, 23.525], [1.832, 4.787, 23.903], [0.618, 1.203, 20.293], [7.133, 6.526, 21.946], [7.861, 3.441, 13.025], [7.297, 10.091, 19.859], [4.603, 3.032, 22.134], [4.602, 10.035, 22.143], [9.854, 6.536, 22.137], [1.831, 1.282, 23.893], [9.528, 4.787, 23.954], [1.919, 10.124, 19.739], [3.69, 9.662, 18.894], [8.383, 6.532, 23.53], [5.718, 1.284, 22.432], [9.526, 1.278, 23.949], [8.381, 3.033, 23.535], [8.772, 8.565, 16.537], [1.878, 3.036, 21.941], [7.147, 3.052, 19.742], [1.725, 3.035, 19.802], [7.133, 3.033, 21.949], [0.766, 10.168, 18.071], [9.854, 3.036, 22.145], [9.022, 9.633, 19.026], [9.797, 1.112, 18.422], [9.847, 10.032, 22.132], [7.087, 8.282, 23.899], [4.658, 4.769, 15.209], [1.878, 10.029, 21.94], [1.882, 6.532, 21.941], [7.29, 9.852, 16.19], [7.403, 6.434, 19.849], [4.272, 1.287, 23.953], [4.827, 5.044, 18.563], [3.13, 6.531, 23.528], [0.666, 4.81, 20.221], [4.69, 1.002, 18.472], [10.197, 8.194, 18.014], [3.041, 1.531, 19.473], [8.385, 4.615, 20.042], [8.398, 1.446, 19.852], [0.468, 4.786, 22.426], [6.641, 6.024, 18.069], [1.834, 8.284, 23.897], [3.023, 4.406, 19.203], [0.961, 8.354, 20.188], [8.381, 10.031, 23.529], [7.084, 1.286, 23.908], [7.735, 2.688, 16.103], [6.481, 8.275, 20.239], [4.274, 4.778, 23.948], [0.467, 8.286, 22.422], [5.716, 8.283, 22.429], [4.107, 6.821, 19.193], [4.047, 5.687, 16.806], [5.888, 4.793, 20.331], [5.872, 1.189, 20.274], [6.432, 10.378, 18.032], [6.425, 1.197, 15.39], [5.544, 2.952, 18.327], [4.405, 0.519, 13.778], [2.114, 6.472, 19.761], [4.196, 0.551, 16.53], [6.593, 4.282, 15.783], [1.547, 6.589, 15.609], [6.413, 3.75, 11.553], [2.522, 5.455, 12.45], [2.723, 5.094, 14.558], [4.768, 8.3, 14.246], [0.432, 2.859, 18.268], [2.398, 1.623, 12.553], [9.338, 3.181, 15.118], [5.819, 8.444, 16.232], [3.964, 8.084, 17.431], [3.09, 8.04, 15.443], [9.794, 4.777, 18.439], [7.64, 6.514, 15.677], [10.348, 4.628, 13.198], [4.27, 2.796, 15.178]]}, "structure_after_r2SCAN": {"cell_angstrom": [10.5, 10.5, 29.0], "elements": "O Si Si O O Si Si O O Si O O O O O O Si Si O O O O O Si O O O O O Si O O Si Si Si O O O O O Si O Si O O Si O Si O O O O O O Si Si Si O Si O Si O O O O O Si Si Si O O O O O Hf O O O O O Hf O Hf O Hf O O O O Hf O O O O O Hf O Hf Hf O Hf O O Hf Hf O O O O Hf O O Hf O O Hf Hf O Hf Hf O Hf Hf O O O Hf O O O O Hf O Hf O O Hf Hf O O O O O O O O Lu O O Lu Lu Pm O Lu O O O O Lu O Lu Pm O O", "tags": "10001001011011011111001100001111101001110010110010011001110010110010011122221221212122121122222112222121121211221221121211111121211221122211111111111111111111111111", "positions_angstrom": [[4.305, 0.619, 10.886], [0.858, 0.258, 6.433], [0.683, 7.931, 6.085], [0.767, 7.976, 7.715], [5.578, 5.486, 11.414], [5.648, 7.048, 6.34], [1.409, 3.101, 6.498], [10.35, 2.166, 12.89], [6.904, 7.275, 5.288], [3.966, 1.306, 12.359], [6.895, 9.037, 13.913], [8.52, 2.298, 7.961], [4.781, 2.693, 12.521], [8.753, 9.416, 11.807], [2.857, 6.079, 7.805], [3.882, 7.491, 12.156], [9.342, 3.169, 13.657], [4.409, 0.978, 15.11], [9.817, 5.994, 11.352], [10.001, 9.343, 9.548], [10.346, 3.455, 6.24], [1.143, 9.414, 5.551], [8.068, 6.398, 13.452], [7.208, 9.167, 12.334], [4.306, 6.373, 5.684], [8.108, 4.556, 6.739], [7.948, 8.412, 7.372], [8.141, 2.042, 5.488], [6.549, 0.068, 11.835], [7.892, 2.523, 9.443], [0.012, 4.727, 9.077], [2.017, 8.135, 9.676], [5.134, 6.991, 11.215], [8.178, 8.204, 5.751], [5.864, 0.425, 10.432], [1.36, 10.481, 7.956], [1.685, 6.778, 5.557], [1.209, 3.015, 10.7], [6.172, 9.78, 9.299], [0.282, 6.977, 13.604], [8.206, 0.493, 6.041], [6.148, 6.028, 7.488], [9.505, 10.386, 10.709], [6.993, 0.261, 7.136], [1.418, 7.078, 17.524], [9.534, 6.093, 13.04], [1.627, 2.932, 8.085], [8.802, 3.104, 6.564], [8.635, 3.675, 10.529], [5.395, 8.51, 7.069], [6.852, 3.969, 8.99], [8.683, 1.132, 10.129], [4.397, 7.06, 9.72], [9.749, 0.4, 6.555], [2.838, 5.842, 6.211], [1.378, 3.942, 9.405], [9.292, 5.138, 10.067], [6.384, 8.012, 11.497], [6.639, 9.308, 7.804], [1.596, 1.596, 5.865], [0.968, 1.824, 11.808], [2.412, 4.269, 5.925], [5.196, 6.116, 14.213], [6.409, 1.932, 10.042], [9.667, 7.594, 5.562], [8.064, 9.692, 5.046], [2.886, 6.758, 9.252], [0.899, 9.18, 8.806], [7.376, 5.182, 8.056], [8.34, 6.015, 9.087], [0.475, 0.424, 11.168], [2.292, 5.304, 10.006], [4.213, 6.12, 21.855], [3.883, 7.87, 23.666], [2.735, 9.62, 23.24], [6.692, 4.37, 23.62], [8.351, 0.553, 16.45], [9.136, 7.873, 23.663], [6.735, 9.623, 21.66], [9.88, 5.822, 16.59], [0.071, 0.87, 22.134], [7.758, 2.948, 17.625], [5.328, 4.369, 22.142], [8.715, 6.505, 18.856], [2.738, 2.62, 23.238], [1.44, 4.375, 23.616], [0.221, 0.786, 20.015], [6.741, 6.114, 21.658], [7.81, 3.059, 13.169], [6.936, 9.689, 19.59], [4.211, 2.62, 21.847], [4.209, 9.623, 21.856], [9.462, 6.124, 21.85], [1.438, 0.87, 23.606], [9.136, 4.375, 23.667], [1.518, 9.708, 19.479], [3.317, 9.262, 18.715], [7.991, 6.12, 23.243], [5.326, 0.872, 22.145], [9.134, 0.866, 23.662], [7.989, 2.621, 23.248], [8.406, 8.132, 16.305], [1.485, 2.624, 21.654], [6.726, 2.668, 19.46], [1.322, 2.639, 19.518], [6.741, 2.621, 21.662], [0.399, 9.744, 17.798], [9.461, 2.624, 21.858], [8.642, 9.232, 18.74], [9.449, 0.683, 18.162], [9.455, 9.62, 21.845], [6.694, 7.87, 23.612], [4.227, 4.381, 14.627], [1.485, 9.617, 21.653], [1.49, 6.12, 21.654], [7.035, 9.534, 16.009], [6.899, 6.016, 19.544], [3.88, 0.875, 23.666], [4.395, 4.55, 18.091], [2.738, 6.119, 23.241], [0.278, 4.426, 19.935], [4.304, 0.606, 18.26], [9.834, 7.738, 17.761], [2.62, 1.125, 19.194], [7.945, 4.234, 19.801], [7.997, 1.064, 19.526], [0.076, 4.374, 22.139], [6.185, 5.608, 17.706], [1.442, 7.872, 23.61], [2.623, 3.995, 18.89], [0.547, 7.924, 19.898], [7.989, 9.62, 23.242], [6.692, 0.874, 23.621], [7.406, 2.426, 15.776], [6.066, 7.876, 19.954], [3.882, 4.366, 23.661], [0.075, 7.874, 22.135], [5.324, 7.871, 22.142], [3.769, 6.361, 18.789], [3.444, 5.077, 16.324], [5.424, 4.38, 19.98], [5.478, 0.786, 20.01], [6.053, 9.994, 17.803], [6.05, 0.924, 15.287], [5.101, 2.52, 18.041], [4.207, 0.229, 13.616], [1.79, 6.051, 19.484], [3.814, 0.078, 16.307], [6.168, 3.946, 15.389], [1.36, 6.067, 15.53], [6.438, 3.659, 11.664], [1.919, 6.334, 12.224], [2.469, 4.987, 13.791], [4.51, 8.133, 14.14], [-0.002, 2.467, 18.025], [2.392, 1.57, 12.456], [9.265, 2.911, 15.241], [5.544, 8.084, 16.044], [3.608, 7.787, 17.218], [2.776, 7.66, 15.154], [9.356, 4.376, 18.177], [7.057, 6.202, 15.544], [10.058, 4.609, 13.46], [3.787, 2.436, 15.082]]}, "notes_on_the_results": {"known_limit": "Where our DFT code holds a lanthanide's 4f shell in the core, it uses pslibrary's PAW files with an added f projector. That projector was set by agreement with VASP, so a repeat in VASP isn't wholly independent. "}, "run_times": ["melt and quench of 2 cells with the learned potential PET-MAD, 64 runs (164 atoms): 2,552 to 5,030 s each on 4 vCPUs (AMD EPYC, Intel Xeon).", "r²SCAN relaxation in our DFT code, 128 runs (164 atoms): 147 to 1,136 s each on 16 vCPUs (AMD EPYC, Intel Xeon).", "HSE06 single point in our DFT code, 4 runs (164 atoms): 464 to 1,301 s each on 16 vCPUs (AMD EPYC, Intel Xeon)."]}